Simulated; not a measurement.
{"formula": "SrLaCuTe2S", "space_group": "Cmcm", "property": "electric field gradients and quadrupole couplings", "method": {"name": "r²SCAN+rVV10", "program": "dft", "known_error": "In our tests on 74 crystals, 83 quadrupole couplings of various elements lay typically 10% from the measured ones, and within 25% four times in five, though small ones can be far off."}, "notes": ["The gradients are for atoms at rest. Vzz is the tensor's principal value of largest size. A coupling is the size of eQVzz/h, for the isotope's tabulated quadrupole moment Q (Stone, IAEA, INDC(NDS)-0833, 2021).", "Spin–orbit coupling is left out, which can move the gradients at and beside Te. In our tests it moved some heavy elements' by next to nothing, and Bi's in Bi₂Se₃ by over half.", "The remaining notes are on the crystal's structure and ground state.", "r²SCAN+rVV10 puts Cu's and Ag's filled d levels too high, so such a compound's gap is typically 0.6 to 1.1 eV too narrow, and can close.", "With spin–orbit coupling a gap in r²SCAN+rVV10 is usually too narrow, so it needn't be nearer the real one than the gap without."], "caution": "Some of these results are doubtful; see the notes after them.", "structure": {"cell": {"a": 4.302, "b": 14.271, "c": 10.925}, "sites": [["Sr", "4c", 0, 0.2812, 0.25], ["La", "4a", 0, 0, 0], ["Cu", "4c", 0, 0.5253, 0.25], ["Te", "8f", 0, 0.3481, 0.5747], ["S", "4c", 0, 0.9353, 0.25]], "relaxed_in": "r²SCAN+rVV10", "starting_structure": "a calculated one from the Open Quantum Materials Database"}, "values": {"sites": {"Sr": {"Vzz_1e21_V_per_m2": 1.63, "asymmetry": 0.97, "isotope": "87Sr", "quadrupole_coupling_size_MHz": 12.0, "highest_NQR_line_MHz": 1.85}, "La": {"Vzz_1e21_V_per_m2": -4.99, "asymmetry": 0.14, "isotope": "139La", "quadrupole_coupling_size_MHz": 24.9, "highest_NQR_line_MHz": 5.31}, "Cu": {"Vzz_1e21_V_per_m2": 0.79, "asymmetry": 0.67, "Vzz_axis": "along b", "isotope": "63Cu", "quadrupole_coupling_size_MHz": 4.19, "highest_NQR_line_MHz": 2.25}, "Te": {"Vzz_1e21_V_per_m2": 16.7, "asymmetry": 0.52}, "S": {"Vzz_1e21_V_per_m2": 6.93, "asymmetry": 0.65, "isotope": "33S", "quadrupole_coupling_size_MHz": 11.6, "highest_NQR_line_MHz": 6.21}}}, "ground_state": {"method": "r²SCAN+rVV10", "program": "dft", "energy_above_hull_meV_per_atom": 84, "magnetic_order": "none"}, "notes_on_the_results": {"notes": ["By Löwdin's projections, Cu's d orbitals hold 9.81 electrons, and dxy + dx²−y² − (dxz + dyz)/2 − dz² is −0.01, with z along the axis of Vzz. These counts move charge from anions to cations, so they compare only between sites with like neighbours, and to about 0.03 electron. A positive imbalance makes Vzz more positive, but uneven p orbitals, which aren't counted, often outweigh it.", "Where the asymmetry is near 1, Vzz's sign and axis say little."]}, "run_times": {"this_property": ["r²SCAN+rVV10 single point with electric field gradients (12 atoms, 108 k-points): 32 s on 4 vCPUs (AMD EPYC).", "r²SCAN+rVV10 single point (12 atoms, 108 k-points): 43 s on 4 vCPUs (AMD EPYC).", "Together these used 5.0 vCPU-minutes."]}}